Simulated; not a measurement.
{"series": "cyclo[C(C(CH)(CH3))CHCHC(CH2)CHCH]*, on the clean faces of conductors", "what_changes": "the face", "about": "These values are gathered from the members' own records, and the series may have further members that aren't given here. A pair of members is compared in the methods that have both. The methods disagree on it if two put it in opposite orders, each by more than any stated margin, and it's otherwise too close to tell if one is within that margin. Signs are counted likewise. A percentage is null where the mean size is within the margin. Agreement between methods doesn't show that they're right.", "quantities": [{"quantity": "the energy of 10 CH4(g) → cyclo[C(C(CH)(CH3))CHCHC(CH2)CHCH]* + 15 H2(g), in eV", "methods_and_checks": ["Plane-wave PAW DFT. rev-vdW-DF2 made the structures and vibrations, from starts that learned potentials proposed, and r²SCAN+rVV10, optB88-vdW and RPBE are single points on those structures. optB88-vdW is close kin to rev-vdW-DF2, so their agreement shows little, and RPBE has no dispersion, so it binds large fragments too weakly. A star marks what is adsorbed. Each fragment is alone in its cell on a clean face, where a film that grows is crowded and rough. Energies are electronic, with no zero-point energy unless they say so. Against 9 binding energies of H, O and small molecules on Ru, Rh and Ir, derived from measurements, the mean absolute error was 0.33 eV (29% of the mean size) in rev-vdW-DF2, 0.49 (43%) in r²SCAN+rVV10, 0.33 (29%) in optB88-vdW and 0.29 (25%) in RPBE. In rev-vdW-DF2, all of them were too strong. RPBE's error is mostly that of NH₃ and two alkanes, which it binds too weakly or not at all. In rev-vdW-DF2, 7 differences between them of over 0.2 eV (0.61 on average) were 25% off, and 100% had the right sign. So rev-vdW-DF2 missed our pass mark (0.2 eV and 25%, with differences under 50% off and 85% right in sign). Trends between faces are barely tested. No measured case had a halogen, a precursor or a large ligand, or was on Mo or a compound."], "members": [{"member": "Ru(0001)", "rev-vdW-DF2": 6.8, "r²SCAN+rVV10": 7.68, "optB88-vdW": 7.11, "RPBE": 10.91}, {"member": "Ru(10-11)", "rev-vdW-DF2": 6.35, "r²SCAN+rVV10": 7.26, "optB88-vdW": 6.6, "RPBE": 10.29}], "agreement": {"margin": 0.05, "all methods but RPBE": {"on_each_member's_sign": {"agree": 2, "disagree": 0}, "on_each_pair's_order": {"agree": 1, "disagree": 0}}, "all methods": {"on_each_member's_sign": {"agree": 2, "disagree": 0}, "on_each_pair's_order": {"agree": 1, "disagree": 0}}, "r²SCAN+rVV10 against rev-vdW-DF2": {"on_each_member's_sign": {"agree": 2, "disagree": 0}, "on_each_pair's_order": {"agree": 1, "disagree": 0}, "mean_difference": 0.895, "mean_absolute_difference_as_percent_of_the_mean_size": 13.6, "mean_absolute_difference_in_changes_between_members_as_percent_of_their_mean_size": 6.7}, "optB88-vdW against rev-vdW-DF2": {"on_each_member's_sign": {"agree": 2, "disagree": 0}, "on_each_pair's_order": {"agree": 1, "disagree": 0}, "mean_difference": 0.28, "mean_absolute_difference_as_percent_of_the_mean_size": 4.3, "mean_absolute_difference_in_changes_between_members_as_percent_of_their_mean_size": 13.3}, "RPBE against rev-vdW-DF2": {"on_each_member's_sign": {"agree": 2, "disagree": 0}, "on_each_pair's_order": {"agree": 1, "disagree": 0}, "mean_difference": 4.03, "mean_absolute_difference_as_percent_of_the_mean_size": 61.2, "mean_absolute_difference_in_changes_between_members_as_percent_of_their_mean_size": 37.8}}}]}